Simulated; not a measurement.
{"formula": "Rb2K3NaCl6", "space_group": "C2/m", "property": "refractive index and optical absorption", "method": {"name": "r²SCAN+rVV10 by independent particles, moved to HSE06's gap, without excitons, local fields, phonons or spin–orbit coupling", "program": "dft", "known_error": "In our tests on 54 crystals with direct gaps over 1.2 eV, it missed the refractive index measured below the gap by 3% on average, while Abbe numbers were about a quarter too high, and absorption near the edge was often only half the measured."}, "notes": ["The onsets rest on HSE06's gap, which is too narrow in such halides, and leave out excitons, which lower a real edge and so take back part of that error. In our tests on five, that gap lay from 1.5 eV under the measured edge of absorption to 0.3 above it.", "The remaining notes are on the crystal's structure and ground state.", "The gap of a halide in r²SCAN+rVV10 is typically 25 to 35% too narrow, by our tests."], "structure": {"cell": {"a": 7.686, "b": 13.288, "c": 7.611, "beta": 109.7}, "sites": [["Rb", "4g", 0, 0.1663, 0], ["K", "2c", 0, 0, 0.5], ["K", "4h", 0, 0.3302, 0.5], ["Na", "2b", 0, 0.5, 0], ["Cl", "4i", 0.2764, 0, 0.2457], ["Cl", "8j", 0.2386, 0.3449, 0.2501]], "relaxed_in": "r²SCAN+rVV10", "starting_structure": "a calculated one from the Alexandria database"}, "values": {"refractive_index_at_long_wavelengths": 1.55, "electronic_permittivity": 2.41, "refractive_index_at_589_nm": 1.57, "birefringence_at_long_wavelengths": 0.001, "birefringence_at_589_nm": 0.001, "abbe_number": 50, "onset_of_direct_absorption_at_1_per_μm_eV": 6.41, "onset_above_band_gap_eV": 0.02, "onset_of_direct_absorption_at_10_per_μm_eV": 7.14, "direct_absorption_at_589_nm_per_μm": 0, "efficiency_of_an_ideal_solar_cell_0.5_μm_thick_by_direct_absorption_percent": 0.0}, "ground_state": {"method": "r²SCAN+rVV10", "program": "dft", "energy_above_hull_meV_per_atom": 26, "magnetic_order": "none"}, "notes_on_the_results": {"notes": ["Every transition is moved up by 0.79 eV, which makes the least direct gap 6.38 eV, as in HSE06. That is also its band gap.", "The transition across r²SCAN+rVV10's least direct gap, at Γ, is allowed: its Kane energy 2|p|²/m is 6.51 eV, as a mean over polarisations. That is summed over the 3 transitions within about 0.03 eV of the lowest.", "The polarisations' onsets lie close together: their spread, from where one reaches 1 per μm to where all do, is 0.02 eV.", "Up to 13 eV, the mean ε₂, smoothed by 0.1 eV, has peaks of 3.3 at 9.0 eV and 4.0 at 11.9 eV."]}, "run_times": {"this_property": ["HSE06 single point with band energies (12 atoms, 20 k-points, bands at 3 k-points): 23 s on 16 vCPUs (Intel Xeon).", "r²SCAN+rVV10 single point with independent-particle optics (12 atoms, 60 k-points, 118 bands, k·p interpolation between the k-points): 1.7 min on 4 vCPUs (Intel Xeon).", "r²SCAN+rVV10 single point with independent-particle optics (12 atoms, 60 k-points, 1 k-point for the optics, 40 empty bands): 53 s on 4 vCPUs (Intel Xeon).", "Together these used 16 vCPU-minutes."]}}